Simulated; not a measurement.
{"formula": "MgTaIr2", "space_group": "Pmmm", "property": "Mössbauer parameters", "of": {"nucleus": "193Ir"}, "method": {"name": "r²SCAN", "program": "dft", "known_error": "These runs use's own PAW data, which differ from the ground state's."}, "notes": ["Spin–orbit coupling is left out, which can move the gradients at and beside Ta and Ir. In our tests it moved some heavy elements' by next to nothing, and Bi's in Bi₂Se₃ by over half."], "caution": "The crystal's structure or ground state is in some doubt; see the notes after the results.", "structure": {"cell": {"a": 2.98, "b": 3.459, "c": 6.022}, "sites": [["Mg", "1a", 0, 0, 0], ["Ta", "1c", 0, 0, 0.5], ["Ir", "2t", 0.5, 0.5, 0.2537]], "relaxed_in": "r²SCAN", "starting_structure": "a calculated one from the Alexandria database"}, "values": {"sites": {"Ir": {"isomer_shift_mm_per_s": 0.72, "quadrupole_splitting_mm_per_s": 2.66, "Vzz_1e21_V_per_m2": 16.3, "asymmetry": 0.59, "Vzz_axis": "along b"}}}, "ground_state": {"method": "r²SCAN", "program": "dft", "energy_above_hull_meV_per_atom": 52, "magnetic_order": "none"}, "notes_on_the_results": {"notes": ["The parameters are for atoms at rest. Velocities are for the γ ray of 73 keV. The splitting has the sign of eQVzz, for the ground level's tabulated quadrupole moment Q of +751 mb (Stone, IAEA, INDC(NDS)-0833, 2021).", "By Löwdin's projections in the DFT code, Ir's d orbitals hold 8.17 electrons, and dxy + dx²−y² − (dxz + dyz)/2 − dz² is −0.06, with z along the axis of Vzz. These counts move charge from anions to cations, so they compare only between sites with like neighbours, and to about 0.03 electron. A positive imbalance makes Vzz more positive, but uneven p orbitals, which aren't counted, often outweigh it.", "The isomer shift is against Ir metal, from the density at the nucleus by a straight line that is fitted to the measured shifts of 7 sites. So few sites make the known error itself unsure, and five of them are complex ions, which we calculated in salts of our own choice.", "The remaining notes are on the crystal's structure and ground state.", "The crystal lies 52 meV per atom above another structure of this formula, one from OQMD in space group I4/mmm."]}, "run_times": {"this_property": ["r²SCAN single point with electric field gradients (4 atoms, 15,548 k-points): 2.8 min on 4 vCPUs (Intel Xeon).", "r²SCAN single point with electric field gradients on a coarser k-mesh as a check (4 atoms, 6,048 k-points): 95 s on 4 vCPUs (Intel Xeon).", "r²SCAN single point (4 atoms, 3,328 k-points): 31 s on 4 vCPUs (Intel Xeon).", "Together these used 20 vCPU-minutes."]}}